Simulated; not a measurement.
{"formula": "Ba3GeO5", "space_group": "I4/mcm", "property": "relaxed structure and formation energy", "method": {"name": "r²SCAN", "program": "dft", "known_error": "On oxides and halides in our tests, it missed measured formation enthalpies by 0.07 eV per atom and volumes by 1% on average. Its competing phases and elements may have used any of our builds. Put on one zero, their energies agreed within 0.13 meV per atom in nine of ten, but about one magnetic run in fifty ended in another state."}, "notes": ["A learned potential took the relaxation's first steps, and DFT finished it. No distortion of lower symmetry was looked for, except any that an order of spins or orbitals brings, so the crystal may be unstable against one.", "The hull is built from a list of measured and predicted phases of these elements, in the same method. Most of those were relaxed by a learned potential and then loosely by DFT, which in a few left the potential's cell as it was.", "A label such as Ba1 counts that element's sites, in the structure's order.", "The formation energy is relative to bcc Ba, diamond Ge and O₂ molecules.", "The relaxed crystal is itself among the listed phases, one from the Materials Project.", "The gap in r²SCAN is typically 20 to 30% too narrow, by our tests."], "values": {"formation_energy_eV_per_atom": -2.736, "energy_above_hull_meV_per_atom": 0, "cohesive_energy_eV_per_atom": 5.42, "band_gap_eV": 3.64, "gap_is_direct": true, "least_direct_gap_eV": 3.64, "density_g_per_cm3": 6.02, "volume_Å3_per_atom": 17.31, "magnetic_order": "none", "dimensions_of_bonding": 3, "is_polar": false, "nearest_neighbours_Å": {"Ge–O": 1.76, "Ba–O": 2.64}, "neighbours": {"Ba1": "10 O (2 at 2.91 and 8 at 3.05 Å)", "Ba2": "8 O (2 at 2.64, 2 at 2.68 and 4 at 2.97 Å)", "Ge": "4 O at 1.76 Å [GeO₄ tetrahedron, angles 105 to 112°]", "O1": "6 Ba (4 at 2.68 and 2 at 2.91 Å)", "O2": "1 Ge at 1.76 Å and 5 Ba (1 at 2.64, 2 at 2.97 and 2 at 3.05 Å)"}, "shortest_distances_of_other_pairs_Å": {"Ba–Ge": 3.46, "Ba–Ba": 3.76}, "lowest_mixture_of_other_formulas": [{"formula": "Ba2GeO4", "space_group": "P2_1/c", "share_of_atoms": 0.778, "formation_energy_eV_per_atom": -2.717, "structure_is_from": "the Materials Project"}, {"formula": "BaO", "space_group": "Fm-3m", "share_of_atoms": 0.222, "formation_energy_eV_per_atom": -2.759, "structure_is_from": "the Materials Project"}], "energy_above_that_mixture_meV_per_atom": -9}, "measured": ["Measured on Ba3GeO5 (tetragonal): density 5.79 g/cm³."], "structure": {"cell": {"a": 7.319, "c": 11.636}, "sites": [["Ba", "4a", 0, 0, 0.25], ["Ba", "8h", 0.1818, 0.6818, 0], ["Ge", "4b", 0, 0.5, 0.25], ["O", "4c", 0, 0, 0], ["O", "16l", 0.1348, 0.6348, 0.3424]], "relaxed_in": "r²SCAN", "before_relaxation": {"source": "a calculated one from the Materials Project", "space_group": "I4/mcm", "cell": {"a": 7.358, "c": 11.686}, "sites": [["Ba", "4a", 0, 0, 0.25], ["Ba", "8h", 0.1805, 0.6805, 0], ["Ge", "4b", 0, 0.5, 0.25], ["O", "4c", 0, 0, 0], ["O", "16l", 0.1344, 0.6344, 0.3422]]}}, "notes_on_the_results": {"notes": ["Through its 10 O, Ba1 shares faces with 8 Ba, edges with 4 Ba and 4 Ge, and corners with 10 Ba. Through its 8 O, Ba2 shares faces with 9 Ba, edges with 2 Ge, and corners with 6 Ba and 2 Ge. Through its 4 O, Ge shares edges with 8 Ba, and corners with 4 Ba.", "Another structure of this formula, one from the Materials Project in space group P4/ncc, lies 2 meV per atom below the crystal, which counts as a tie, and has nearly the same volume.", "No moments survive from a start with parallel spins.", "The band gap is direct, at Γ."]}, "run_times": {"relaxation_and_ground_state": ["The learned potential PET-MAD, first guess at the structure, which DFT may not use (18 atoms): 12 s on 4 vCPUs (AMD EPYC).", "r²SCAN single point, 2 runs (18 atoms): 11 s (5×5×5 k-mesh) and 16 s (32 k-points, spin-polarised) on 4 vCPUs (Intel Xeon).", "r²SCAN relaxation (18 atoms, 32 k-points, 5 steps): 17 s on 4 vCPUs (Intel Xeon Platinum 8488C).", "r²SCAN single point with band energies, 4 runs (18 atoms, 32 k-points): from 10 s (bands at 4 k-points) to 29 s (bands at 42 k-points) on 4 vCPUs (Intel Xeon), summing to 63 s.", "Together these used 7.9 vCPU-minutes."]}}